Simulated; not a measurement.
{"formula": "K2Hg2PtCl8", "space_group": "C2/m", "property": "orbital make-up of the electronic states", "method": {"name": "r²SCAN+rVV10, with Löwdin's projections of the states", "program": "our DFT code", "known_error": "In our tests on 61 crystals, our DFT code and VASP agreed within 0.05 eV on a centre and 1 point on a share nine times in ten, but another choice of orbitals often changes a share by 10 to 60% of itself, and typically moves a centre by 0.1 eV, or by 0.3 for an early metal's d and 0.7 for a metal's p."}, "notes": ["Our DFT code projects the states on free atoms' orbitals, made orthogonal by Löwdin's method, and our own script averages over energy, so counts and shares are approximate.", "A shell's centre is the mean energy of the middle 80% of its filled states, over all its element's atoms, and its marks are the means around their 10% and 90% points. Its count includes its share of the bonds, so a formally empty shell has one too.", "Energies are from the valence-band top, and states are counted down to −12 eV, or −17 for K 3p, Hg 5d and Cl 3p. A shell may have gaps between its marks, so its centre is a mean and needn't be a level. Weight in a distant band can pull a mark far out, and the centre too.", "The shares of the highest filled and the lowest empty state are means over any states that are degenerate with them. Those within 0.3 eV can differ, since a flatter band nearby can outweigh that state.", "These states are calculated without spin–orbit coupling, which would split Hg 5d and Pt 5d.", "The remaining notes are on the crystal's structure and ground state.", "In our tests on compounds of Rh, Ir, Pd, Pt or Au with oxygen or a halogen, the gap in r²SCAN+rVV10 was typically 30 to 50% narrower than HSE06's, which may itself be too wide.", "With spin–orbit coupling a gap in r²SCAN+rVV10 is usually too narrow, so it needn't be nearer the real one than the gap without."], "caution": "Some of these results are doubtful; see the notes after them.", "structure": {"cell": {"a": 11.159, "b": 6.585, "c": 9.638, "beta": 108.18}, "sites": [["K", "4i", 0.3967, 0, 0.1678], ["Hg", "4i", 0.1334, 0, 0.4032], ["Pt", "2a", 0, 0, 0], ["Cl", "4i", 0.0878, 0, 0.6911], ["Cl", "4i", 0.3539, 0, 0.5003], ["Cl", "8j", 0.1359, 0.244, 0.1331]], "relaxed_in": "r²SCAN+rVV10", "starting_structure": "a calculated one, made by putting other elements into a structure from the Materials Project or the Crystallography Open Database and relaxing it with the learned potential PET-OMat"}, "values": {"filled_shells": {"K 3p": {"electrons_per_atom": 6.0, "centre_eV": -12.53, "lower_mark_eV": -12.6, "upper_mark_eV": -12.5}, "Hg 5d": {"electrons_per_atom": 9.9, "centre_eV": -6.46, "lower_mark_eV": -7.2, "upper_mark_eV": -4.9}, "Pt 5d": {"electrons_per_atom": 8.6, "centre_eV": -1.41, "lower_mark_eV": -4.8, "upper_mark_eV": -0.1}, "Cl 3p": {"electrons_per_atom": 5.5, "centre_eV": -2.84, "lower_mark_eV": -5.1, "upper_mark_eV": -1.3}}, "shares_within_0.3_eV_of_the_valence_band_top_percent": {"Pt 5d": 64, "Cl 3p": 30, "Hg 5d": 1, "the rest": 5}, "shares_within_0.3_eV_of_the_conduction_band_bottom_percent": {"Cl 3p": 36, "Pt 5d": 19, "Hg 5d": 2, "the rest": 42}, "shares_of_the_highest_filled_state_percent": {"Pt 5d": 55, "Cl 3p": 35, "Hg 5d": 2, "the rest": 7}, "shares_of_the_lowest_empty_state_percent": {"Cl 3p": 29, "Hg 5d": 4, "Pt 5d": 2, "the rest": 64}}, "ground_state": {"method": "r²SCAN+rVV10", "program": "our DFT code", "energy_above_hull_meV_per_atom": 12, "magnetic_order": "none"}, "notes_on_the_results": {"notes": ["The highest energy at which K 3p holds most of the states is −12.42 eV, and the next band begins 4.90 eV above that.", "The rest of the states lies in shells that aren't named, such as most elements' outer s, or in no orbital, as between the atoms. At the conduction-band bottom it is so large that the named shells are a poor description. Most metals' empty p shells aren't projected on, so their neighbours' counts and shares take in part of that weight.", "The remaining notes are on the crystal's structure and ground state.", "The crystal's strongest bonds, judged by their lengths, formed layers before its relaxation, and now form a three-dimensional network."]}, "run_times": {"this_property": ["Our DFT code, r²SCAN+rVV10 single point with density of states (13 atoms, 75 k-points, 600-point k-mesh for the density of states): 19 s on 16 vCPUs (AMD EPYC)."]}}